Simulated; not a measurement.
{"formula": "Hf5NbRh4", "space_group": "P4/mmm", "property": "optical response and colour of a metal", "method": {"name": "r²SCAN", "program": "dft", "known_error": "In our tests on 21 metals, its reflectance near 633 nm missed the measured one by 4 percentage points in the median, but by 19 to 28 in copper, TiN and AuAl₂, and in an earlier test by 38 in VN."}, "notes": ["The spectrum is that of independent particles, without local fields or spin–orbit coupling. The free electrons' damping isn't calculated, but taken as 0.1 eV. The transitions between bands are smeared by 0.1 eV, and their lifetimes, which would smooth peaks and dips, are left out.", "A reflectance is a flat surface's at normal incidence, and the colour is that of its mirror reflection in daylight. They and ε are means over polarisations. The film is free-standing and has that mean ε, and the sunlight is AM1.5G. The sphere is far smaller than the wavelength, and a value for a range is a mean over photon energy. The dip is the lowest clear local minimum from 390 to 750 nm, and its place is only rough.", "The lowest plasmon is taken as the first energy at which ε₁ rises through zero with an ε₂ under 2, or under 5 if that zero is sharp. The strongest peak of energy loss can lie far higher. Over 8 eV ε₁ often grazes zero, so the plasmon can be many eV wide, and another zero could have counted. Its energy hasn't been tested against measurement."], "structure": {"cell": {"a": 3.306, "c": 16.195}, "sites": [["Hf", "1a", 0, 0, 0], ["Hf", "2g", 0, 0, 0.1954], ["Hf", "2g", 0, 0, 0.3923], ["Nb", "1d", 0.5, 0.5, 0.5], ["Rh", "2h", 0.5, 0.5, 0.0965], ["Rh", "2h", 0.5, 0.5, 0.2877]], "relaxed_in": "r²SCAN", "starting_structure": "a calculated one from the Alexandria database"}, "values": {"unscreened_plasma_energy_of_free_electrons_eV": 4.65, "least_unscreened_plasma_energy_over_polarisations_eV": 2.19, "polarisation_of_plasmon_and_onset": "across c", "lowest_plasmon_eV": 12.61, "interband_onset_eV": null, "reflectance_percent": {"450 nm": 40, "550 nm": 49, "633 nm": 59, "650 nm": 61}, "permittivity_at_633_nm": {"ε1": -5.3, "ε2": 14}, "dip_in_reflectance": {"wavelength_nm": 420, "reflectance_percent": 38}, "interband_ε2": {"0.5 eV": 78, "0.75 eV": 52, "1 eV": 38, "1.25 eV": 28, "1.5 eV": 22, "2 eV": 13, "3 eV": 11, "5 eV": 13}, "plasmonic_quality_−ε1/ε2_at_633_nm": 0.38, "colour_CIELAB": {"L*": 76, "a*": 4, "b*": 11, "C*": 12}, "sunlight_absorbed_by_an_opaque_piece_percent": 38, "daylight_through_a_10_nm_film_percent": 34, "width_of_hyperbolic_range_eV": 0.0, "absorption_of_a_small_sphere_in_water_um2_per_um3": {"400 to 700 nm": 19, "700 to 1350 nm": 4.7}, "mean_interband_ε2_from_800_to_2500_nm": 41}, "ground_state": {"method": "r²SCAN", "program": "dft", "energy_above_hull_meV_per_atom": 43, "magnetic_order": "none"}, "notes_on_the_results": {"notes": ["The free electrons' plasma energy is 4.65 eV (5.5 across c and 2.2 along c). The plasmon is given for light polarised across c, where the crystal conducts best. That polarisation's ε₁ first rises through zero at 2.40 eV, but with an ε₂ of 9.5 that is too damped to count as a plasmon. The lowest zero that is sharp, or has little loss, is the plasmon at 12.61 eV.", "Up to 8 eV, the mean ε₂ of the transitions between bands has a local peak of 17 at 4.5 eV. For light polarised across c, the ε₂ of the transitions between bands is already over 1 at 0.3 eV, the lowest energy that is looked at, so no onset is given. A clear window, in which it stays under 1 just above the plasmon, is looked for only where the plasmon lies under 5 eV.", "At 633 nm, depending on the polarisation, it reflects 62% across c and 53% along c, a contrast of 10 points by the unrounded values.", "The absorption of a small sphere of it in water has no strong, clear peak between 0.5 and 5 eV, but rises to 40 μm² per μm³ by 5 eV. The sphere's plasmon needs ε₁ near −3.5 and a small ε₂.", "From 1.96 eV to 2.30 eV, ε₁ is negative for one polarisation and positive for another, and that is the widest of several such stretches. But to count as hyperbolic it has to be larger in size than ε₂ in both, and no such range is 0.05 eV wide. Within that stretch it comes nearest at 2.16 eV, where ε is −4.3 + 9.8i across c and 1.2 + 19i along c."]}, "run_times": {"this_property": ["r²SCAN single point with independent-particle optics (10 atoms, 324 k-points, 162-point k-mesh for the optics, 213 bands, k·p interpolation between the k-points): 1.9 min on 4 vCPUs (AMD EPYC)."]}}